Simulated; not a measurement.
{"formula": "Gd3AlO6", "space_group": "Cmc2_1", "property": "piezoelectric response", "method": {"name": "r²SCAN, from the Berry phases and stresses of strained cells, the Born charges and the vibrations at Γ, at 0 K, with those charges from Berry phases, and with the electronic permittivity in HSE06, in its magnetic order", "program": "dft", "known_error": "In our tests of r²SCAN on three crystals like wurtzite, d₃₃ was 2 to 20% from the measured one, and a soft crystal's coefficients, or those whose electrons' and atoms' parts largely cancel, can be much further off; none of those tests was on a magnet."}, "notes": ["The coefficients are the independent ones of one domain, in Voigt's notation, with x along a and y in the plane of a and b. e is for a held strain, and d for a free crystal.", "The remaining notes are on the crystal's structure and ground state.", "The gap in r²SCAN is typically 20 to 30% too narrow, by our tests.", "r²SCAN can choose the wrong magnetic order, or give one to a crystal that really has none."], "caution": "The crystal's structure or ground state is in some doubt; see the notes after the results.", "structure": {"cell": {"a": 8.952, "b": 11.218, "c": 5.43}, "sites": [["Gd", "4a", 0, 0.1042, 0], ["Gd", "8b", 0.1923, 0.3938, 0.0432], ["Al", "4a", 0, 0.3062, 0.5801], ["O", "4a", 0, 0.2862, 0.2572], ["O", "4a", 0, 0.454, 0.7], ["O", "8b", 0.1518, 0.2393, 0.7399], ["O", "8b", 0.16, 0.0143, 0.2737]], "relaxed_in": "r²SCAN", "starting_structure": "a calculated one from the Open Quantum Materials Database"}, "values": {"largest_longitudinal_e_C_per_m2": 0.22, "largest_longitudinal_d_pC_per_N": 2.3, "largest_shear_d_pC_per_N": 5.6, "size_of_hydrostatic_d_pC_per_N": 1.1, "largest_longitudinal_g_mV_m_per_N": 18.0, "largest_thickness_coupling_k2_percent": 0.2, "largest_shear_thickness_coupling_k2_percent": 1.3, "largest_clamped_film_e31f_C_per_m2": 0.43, "largest_harvesting_figure_GPa": 1.5, "e_C_per_m2": {"e15": 0.31, "e24": 0.12, "e31": -0.13, "e32": -0.38, "e33": 0.15}, "d_pC_per_N": {"d15": 5.6, "d24": 1.9, "d31": -0.4, "d32": -2.0, "d33": 1.3}, "elastic_constants_GPa": {"C11": 250, "C12": 82.7, "C13": 97.0, "C22": 238, "C23": 97.8, "C33": 292, "C44": 61.6, "C55": 54.2, "C66": 49.8}}, "ground_state": {"method": "r²SCAN", "program": "dft", "energy_above_hull_meV_per_atom": 12, "magnetic_order": "ferrimagnetic", "kind_of_order_is_decided_in_this_method": false}, "notes_on_the_results": {"notes": ["Perturbation theory here doesn't take r²SCAN with spin, so the electronic permittivity, on which k² and g rest in part, is HSE06's. The field's k-mesh was a little too coarse. So HSE06's response is corrected by half of the change that PBEsol shows from that mesh to a converged one, since HSE06's electronic permittivity changed by about that share in our tests. Uncorrected, the mean electronic permittivity is 3.63. In our tests HSE06's electronic permittivity was 5% below the measured one in MnO, and 7 to 25% below PBEsol+U's in four oxides.", "The longitudinal e is largest in size along (x, y, z) = (0.72, 0.00, 0.70), at +0.22 C/m². Of that, −0.07 comes from the electrons with the atoms held, and +0.29 from the atoms' shifts, to which the vibration at 341 cm⁻¹ (97% O, by kinetic energy) gives +0.17.", "A plate's most nearly longitudinal thickness vibration has a coupling k² of up to 0.2%, with the plate's normal along (x, y, z) = (0.71, 0.00, 0.70). Along it, the static permittivity with the cell held is 14.5, and the stiffness against stretching is 238 GPa. A shear thickness vibration's k² is up to 1.3%, with the normal along a. Its motion is along (x, y, z) = (0.00, 0.00, 1.00), with an e of 0.31 C/m² in size and a stiffness at zero field of 54.2 GPa. The static permittivity along that normal is 15.1.", "In a film that its substrate holds in the plane, the transverse coefficient e₃₁,f, which is the charge on its faces for a stretch in the plane, is up to 0.43 C/m² in size, with the film's normal along c. With that normal, e₃₁,f is −0.43 C/m² for a stretch along (x, y, z) = (0.00, 1.00, 0.00), against −0.18 for one across that. Of the −0.43, −0.19 comes from the electrons with the atoms held, and −0.24 from the atoms' shifts, to which the vibration at 175 cm⁻¹ (81% O and 11% Gd, by kinetic energy) gives −0.62. The harvesting figure e₃₁,f²/ε is up to 1.5 GPa, with the normal along c, where the film's relative permittivity is 13.9.", "In size, the largest longitudinal d is 2.3 pC/N, along (x, y, z) = (0.75, 0.00, 0.67). The largest voltage coefficient g of a plate with electrodes on its faces, which is d over the free crystal's permittivity, both along its normal, is 18.0 mV m/N, along (x, y, z) = (0.73, 0.00, 0.69). The largest shear coefficient of any cut is 5.6 pC/N in size, with the field along a, and the shear in a plane that contains the field. The hydrostatic coefficient, which is the polarisation that an equal pressure on all sides gives, is 1.1 pC/N in size. For a field along the polar axis, in whichever sense gives the larger result, the least of the three principal strain coefficients is −1.3 pC/N.", "For comparison, the crystal was relaxed again and calculated wholly in PBEsol. Its volume there is 1.9% smaller. That gives a largest longitudinal e of 0.24 C/m² and d of 2.5 pC/N. That relaxation, and any run in PBEsol with phonons or Berry phases, count in this record's times, but not in its values.", "The remaining notes are on the crystal's structure and ground state.", "The magnetic order is undecided, since the lowest states are too close to rank with confidence.", "The gap depends on the order: in r²SCAN and on the same k-points, another state, with opposed spins and no net moment, has a gap that is 0.08 eV wider."]}, "run_times": {"this_property": ["r²SCAN finite-difference Γ-point phonons with their ground state (20 atoms, 48 k-points, spin-polarised): 9.1 min on 16 vCPUs (AMD EPYC).", "r²SCAN single point with Berry-phase polarisation, 2 runs (20 atoms, 80 k-points, spin-polarised): 2.5 to 3.0 min each on 4 vCPUs (AMD EPYC).", "r²SCAN single point with Berry-phase polarisation, 40 runs (20 atoms, 80 k-points, spin-polarised): 64 s to 2.2 min each on 16 vCPUs, summing to 63 min.", "HSE06 single point (20 atoms, 8 k-points, spin-polarised): 35 s on 16 vCPUs (AMD EPYC).", "HSE06 DFPT permittivity and Born charges with their ground state (20 atoms, 8 k-points, spin-polarised): 14 min on 16 vCPUs (AMD EPYC).", "PBEsol single point (20 atoms, 48 k-points, spin-polarised): 19 s on 4 vCPUs (AMD EPYC).", "PBEsol single point, 2 runs (20 atoms, 180 k-points, spin-polarised): 19 to 24 s each on 16 vCPUs (AMD EPYC).", "PBEsol single point with band energies, 4 runs (20 atoms, 180 k-points, spin-polarised): from 18 s (bands at 8 k-points) to 33 s (bands at 67 k-points) on 16 vCPUs (AMD EPYC), summing to 1.8 min.", "PBEsol DFPT permittivity and Born charges with their ground state (20 atoms, 8 k-points, spin-polarised): 2.7 min on 4 vCPUs (AMD EPYC).", "PBEsol DFPT permittivity and Born charges with their ground state (20 atoms, 48 k-points, 96-point k-mesh for the field's response in a reduced basis, spin-polarised): 3.7 min on 16 vCPUs (AMD EPYC).", "PBEsol relaxation (20 atoms, 48 k-points, spin-polarised, 7 steps): 14 s on 16 vCPUs (AMD EPYC).", "PBEsol DFPT Γ-point phonons, permittivity and Born charges with their ground state (20 atoms, 48 k-points, 96-point k-mesh for the field's response in a reduced basis, spin-polarised): 9.2 min on 16 vCPUs (AMD EPYC).", "PBEsol single point with Berry-phase polarisation, 7 runs (20 atoms, 80 k-points, spin-polarised): 2.5 to 3.2 min each on 4 vCPUs (AMD EPYC), summing to 21 min.", "Together these used 29 vCPU-hours."]}}